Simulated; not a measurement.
{"formula": "MgZn4S5", "space_group": "P3m1", "property": "point defect", "of": {"defect": "Mg vacancy", "site": ["Mg", "1a", 0, 0, 0]}, "method": {"name": "HSE06 supercell at one k-point, with the atoms held where r²SCAN left them after a search in PBEsol, and corrected for its size", "program": "VASP 6.6.1, with our DFT code for the band gap and the permittivities, and pydefect 0.10.1 for the correction", "known_error": "This sort of defect wasn't checked systematically, but donors' levels deeper than 0.1 eV were 0.3 eV from measured ones on average, and anion vacancies' 0.5 eV."}, "notes": ["Only the nearest neighbours are listed, so longer bonds may be left out.", "The remaining notes are on the crystal's structure and ground state.", "The gap in r²SCAN is typically 20 to 30% too narrow, by our tests."], "caution": "Some of these results are doubtful; see the notes after them.", "values": {"host_band_gap_eV": 3.45, "stable_charges": [2, 0, -1, -2], "transition_levels": [{"charges": "+2/0", "above_valence_band_eV": 0.61, "below_conduction_band_eV": 2.84}, {"charges": "0/-1", "above_valence_band_eV": 0.99, "below_conduction_band_eV": 2.46}, {"charges": "-1/-2", "above_valence_band_eV": 1.17, "below_conduction_band_eV": 2.28}]}, "structure": {"cell": {"a": 3.844, "c": 31.549}, "sites": [["Mg", "1a", 0, 0, 0], ["Mg", "1a", 0, 0, 0.2048], ["Zn", "1a", 0, 0, 0.4055], ["Zn", "1a", 0, 0, 0.6023], ["Zn", "1a", 0, 0, 0.7991], ["Zn", "1b", "1/3", "2/3", 0.1022], ["Zn", "1b", "1/3", "2/3", 0.3071], ["Zn", "1b", "1/3", "2/3", 0.5039], ["Zn", "1b", "1/3", "2/3", 0.7007], ["Zn", "1b", "1/3", "2/3", 0.8974], ["S", "1a", 0, 0, 0.1269], ["S", "1a", 0, 0, 0.3313], ["S", "1a", 0, 0, 0.5281], ["S", "1a", 0, 0, 0.725], ["S", "1a", 0, 0, 0.9221], ["S", "1b", "1/3", "2/3", 0.0283], ["S", "1b", "1/3", "2/3", 0.2331], ["S", "1b", "1/3", "2/3", 0.4297], ["S", "1b", "1/3", "2/3", 0.6266], ["S", "1b", "1/3", "2/3", 0.8233]], "relaxed_in": "r²SCAN", "starting_structure": "a calculated one from the Alexandria database"}, "ground_state": {"method": "r²SCAN", "program": "our DFT code", "energy_above_hull_meV_per_atom": 18, "magnetic_order": "none"}, "notes_on_the_results": {"notes": ["Charges from +2 to −2 were calculated, in a supercell of 180 atoms whose images lie 11.5 Å apart. There, at one mean-value k-point, away from Γ, VASP relaxed 23 defect structures with PBEsol, and then, with r²SCAN, the best at each charge that the defect held. A relaxation stops, often at its first step in the second functional, once it is predicted to gain under 4 meV more in the first or 8 meV in the second, and that gain is counted. One that runs out of steps may have up to 50 meV left. The size correction (after Kumagai and Oba) uses a static permittivity of 8.0 to 8.2 by axis. Of two sites it is on the one that is lowest at a charge of −2, by 0.05 eV in PBEsol. Its other charges were started only there, and on another site its levels may differ.", "VASP then ran HSE06 on five of the defect's structures and on the perfect cell, with the atoms held. Those are the states that were stable in r²SCAN or might become so, and the hybrid hasn't tested any other charge. The valence-band top is the perfect cell's highest level, moved by r²SCAN's step from its k-point to the true top, and the gap of 3.5 eV is HSE06's by our DFT code.", "As the Fermi level rises through the gap, the defect's charge goes from +2 to 0, then −1, then −2. (+2/0) lies 0.61 eV above the valence-band top and 2.84 eV below the conduction-band bottom. It takes more than one electron at once (negative U), and there the charge +1 lies 0.34 eV higher. (0/−1) lies 0.99 eV above the valence-band top and 2.46 eV below the conduction-band bottom. (−1/−2) lies 1.17 eV above the valence-band top and 2.28 eV below the conduction-band bottom.", "Counting from the valence-band top, the study from r²SCAN's energies, in the same gap, has (+2/+1) at 0.55 eV; (+1/0) at 0.55 eV; (0/−1) at 0.64 eV; (−1/−2) at 1.29 eV.", "At a charge of −2, its 4 nearest S (at first 2.39 to 2.46 Å away) move about 0.15 Å inwards. At a charge of −1, with one unpaired electron and 52% of the atoms' spin on one S, its 4 nearest S (at first 2.39 to 2.46 Å away) move about 0.15 Å inwards. At a charge of 0, one S atom nearby moves 1.6 Å towards the site, and then has 1 S at 2.12 Å and 2 Mg at 2.53 Å. At a charge of +2, one S atom nearby moves 2.1 Å, into the empty site, and then has 2 S at 2.09 Å.", "At a charge of +2 at least one starting structure didn't settle, or rearranged the whole cell, and is left out. At a charge of 0 or above, the vacancy's holes can bond the anions around it in many ways. So further starting structures brought those anions together, or moved one towards the empty site. The most promising new structures, if any, were also relaxed in r²SCAN, and count where it finds them clearly lower. A still lower one isn't ruled out.", "The charge −1 is stable by only 0.09 eV, which is within this method's error, so it may not be stable at all. HSE06 often makes so wide a gap too narrow, by a few tenths of an eV or, in the widest, by over 2 eV, so levels may lie further from one edge or both than is given, and one just inside the true gap may be missed."]}, "run_times": {"this_property": ["Our DFT code, r²SCAN single point (20 atoms, 36 k-points): 17 s on 4 vCPUs (AMD EPYC).", "Our DFT code, HSE06 single point (20 atoms, 36 k-points): 94 s on 16 vCPUs (AMD EPYC).", "Our DFT code, r²SCAN single point with band energies (20 atoms, 64 k-points, bands at 4 k-points): 37 s on 4 vCPUs (AMD EPYC).", "Our DFT code, r²SCAN DFPT Γ-point phonons, permittivity and Born charges with their ground state (20 atoms, 49 k-points, further k-points of its own for the field's response): 2.1 min on 16 vCPUs (AMD EPYC).", "pydefect, finite-size charge corrections, 25 runs: 2 to 5 s each on 4 vCPUs, summing to 92 s.", "Its runs, timed or not, include those on the perfect crystal, and the semilocal search for the defect's structures."]}}